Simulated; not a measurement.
{"formula": "BaCuF4", "space_group": "Cmc2_1", "property": "orbital make-up of the electronic states", "method": {"name": "r²SCAN, with Löwdin's projections of the states", "program": "our DFT code", "known_error": "In our tests on 61 crystals, our DFT code and VASP agreed within 0.05 eV on a centre and 1 point on a share nine times in ten, but another choice of orbitals often changes a share by 10 to 60% of itself, and typically moves a centre by 0.1 eV, or by 0.3 for an early metal's d and 0.7 for a metal's p."}, "notes": ["Our DFT code projects the states on free atoms' orbitals, made orthogonal by Löwdin's method, and our own script averages over energy, so counts and shares are approximate.", "A shell's centre is the mean energy of the middle 80% of its filled states, over all its element's atoms, and its marks are the means around their 10% and 90% points. Its count includes its share of the bonds, so a formally empty shell has one too.", "What a shell has below the lowest energy that is counted, as in the 2s bands of N, O and F, is left out, so its count can be short.", "Energies are from the valence-band top, and states are counted down to −12 eV, or −17 for Ba 5p. A shell may have gaps between its marks, so its centre is a mean and needn't be a level. Weight in a distant band can pull a mark far out, and the centre too.", "The shares of the highest filled and the lowest empty state are means over any states that are degenerate with them. Those within 0.3 eV can differ, since a flatter band nearby can outweigh that state.", "The rest of the states lies in shells that aren't named, such as most elements' outer s, or in no orbital, as between the atoms. Most metals' empty p shells aren't projected on, so their neighbours' counts and shares take in part of that weight.", "The empty d shell of Ba is projected on for the shares, and not for the counts.", "The d shell of Ba is wide enough to take in part of the neighbours' states, so its weight in the filled states can be too high.", "These states are calculated without spin–orbit coupling, which would split Ba 5p.", "The remaining notes are on the crystal's structure and ground state.", "r²SCAN can choose the wrong magnetic order, or give one to a crystal that really has none."], "caution": "The crystal's structure or ground state is in some doubt; see the notes after the results.", "values": {"filled_shells": {"Ba 5p": {"electrons_per_atom": 6.0, "centre_eV": -11.01, "lower_mark_eV": -11.1, "upper_mark_eV": -10.0}, "Cu 3d": {"electrons_per_atom": 9.1, "centre_eV": -2.24, "lower_mark_eV": -5.3, "upper_mark_eV": -0.8}, "F 2p": {"electrons_per_atom": 5.8, "centre_eV": -4.04, "lower_mark_eV": -6.0, "upper_mark_eV": -2.3}}, "shares_within_0.3_eV_of_the_valence_band_top_percent": {"Cu 3d": 71, "F 2p": 26, "the rest": 2}, "shares_within_0.3_eV_of_the_conduction_band_bottom_percent": {"Cu 3d": 73, "F 2p": 23, "Ba 5d": 1, "the rest": 3}, "shares_of_the_highest_filled_state_percent": {"Cu 3d": 67, "F 2p": 31, "the rest": 2}, "shares_of_the_lowest_empty_state_percent": {"Cu 3d": 75, "F 2p": 20, "Ba 5d": 1, "the rest": 4}}, "structure": {"cell": {"a": 4.537, "b": 13.866, "c": 5.481}, "sites": [["Ba", "4a", 0, 0.1339, 0], ["Cu", "4a", 0, 0.4059, 0.023], ["F", "4a", 0, 0.0715, 0.5188], ["F", "4a", 0, 0.3008, 0.2398], ["F", "4a", 0, 0.3243, 0.7488], ["F", "4a", 0, 0.4813, 0.3206]], "relaxed_in": "r²SCAN", "starting_structure": "a measured one from the Crystallography Open Database"}, "ground_state": {"method": "r²SCAN", "program": "our DFT code", "energy_above_hull_meV_per_atom": 0, "magnetic_order": "antiferromagnetic"}, "notes_on_the_results": {"notes": ["The highest energy at which Ba 5p holds most of the states is −10.77 eV, and the next band begins 3.55 eV above that.", "The remaining notes are on the crystal's structure and ground state.", "Learned potentials relaxed some other structures of this formula and put them higher, and DFT didn't calculate them, so one may still be lower.", "Without a U, the gap in r²SCAN of a compound with moments on an open d shell can be several times too narrow."]}, "run_times": {"this_property": ["Our DFT code, r²SCAN single point with density of states, 2 runs (24 atoms, 60 k-points, 560-point k-mesh for the density of states, spin-polarised): 68 s to 3.3 min each on 16 vCPUs (AMD EPYC).", "Of these, the runs added for the analysis of the shells used 53 vCPU-minutes.", "Of these, the runs added for the analysis of the band edges used 18 vCPU-minutes."]}}